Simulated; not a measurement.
{"formula": "BiCd4O(BO3)3", "space_group": "Cm", "property": "Raman spectrum", "method": {"name": "harmonic modes at Γ, from force constants, Born charges and Raman tensors by perturbation theory in r²SCAN, with Placzek's formula for a powder's areas at 532 nm and 300 K, off resonance", "program": "The DFT code, with our own scripts for the modes, their symmetries and their areas", "known_error": "In our tests on 40 insulators, half of 110 measured Raman lines were met within 1.4%, and nine in ten within 7%; none of those crystals had an imaginary mode at Γ."}, "notes": ["Strongest means of largest area. Widths aren't calculated, and a narrow line may stand taller.", "A mode whose frequency is imaginary or zero has no Raman strength.", "Only a few kinds of bond are examined in naming a mode's motion, so it may also stretch others.", "Polar modes are given at their transverse frequencies, with only the Raman area that is scattered within about 15 cm⁻¹ of those. Their longitudinal and oblique waves scatter at other frequencies, and are left out of the lines, the total and the shares.", "A negative frequency is an imaginary one.", "The vibrations are calculated without spin–orbit coupling, which can shift them with such heavy atoms.", "Stability away from Γ wasn't calculated."], "caution": "Some of these results are doubtful; see the notes after them.", "structure": {"cell": {"a": 8.003, "b": 15.795, "c": 3.533, "beta": 99.86}, "sites": [["Bi", "2a", 0.0052, 0, -0.0053], ["Cd", "4b", 0.1482, 0.3854, 0.3417], ["Cd", "4b", 0.272, 0.1814, 0.6478], ["B", "2a", 0.3859, 0, 0.719], ["B", "4b", 0.4583, 0.3012, 0.0948], ["O", "2a", 0.213, 0, 0.5936], ["O", "2a", 0.8183, 0, 0.4242], ["O", "4b", 0.098, 0.1464, 0.0827], ["O", "4b", 0.3008, 0.3229, 0.898], ["O", "4b", 0.4785, 0.2298, 0.3165], ["O", "4b", 0.4696, 0.0763, 0.7789]], "relaxed_in": "r²SCAN", "starting_structure": "a measured one from the Crystallography Open Database"}, "values": {"lines_allowed_by_symmetry": 51, "strongest_line_cm-1": null, "strongest_line_percent_of_area": null, "strongest_line_efficiency_1e-9_per_cm_per_sr": null, "total_efficiency_1e-9_per_cm_per_sr": null, "lines": [{"frequency_cm-1": -46, "symmetry": "A″", "area_percent_of_strongest": null, "kinetic_energy_and_motion": "O 61%, Cd 30%"}, {"frequency_cm-1": 51, "symmetry": "A′", "area_percent_of_strongest": null, "kinetic_energy_and_motion": "Cd 39%, Bi 39%, O 20%"}, {"frequency_cm-1": 63, "symmetry": "A′", "area_percent_of_strongest": null, "kinetic_energy_and_motion": "Cd 55%, Bi 35%"}, {"frequency_cm-1": 72, "symmetry": "A″", "area_percent_of_strongest": null, "kinetic_energy_and_motion": "Cd 89%"}, {"frequency_cm-1": 79, "symmetry": "A′", "area_percent_of_strongest": null, "kinetic_energy_and_motion": "Cd 86%"}, {"frequency_cm-1": 83, "symmetry": "A″", "area_percent_of_strongest": null, "kinetic_energy_and_motion": "Cd 86%"}, {"frequency_cm-1": 89, "symmetry": "A″", "area_percent_of_strongest": null, "kinetic_energy_and_motion": "Cd 75%, O 21%"}, {"frequency_cm-1": 101, "symmetry": "A″", "area_percent_of_strongest": null, "kinetic_energy_and_motion": "Bi 45%, Cd 38%, O 16%"}, {"frequency_cm-1": 102, "symmetry": "A′", "area_percent_of_strongest": null, "kinetic_energy_and_motion": "Bi 48%, Cd 34%, O 16%"}, {"frequency_cm-1": 120, "symmetry": "A′", "area_percent_of_strongest": null, "kinetic_energy_and_motion": "Cd 57%, O 40%"}, {"frequency_cm-1": 126, "symmetry": "A″", "area_percent_of_strongest": null, "kinetic_energy_and_motion": "Cd 63%, O 36%"}, {"frequency_cm-1": 150, "symmetry": "A″", "area_percent_of_strongest": null, "kinetic_energy_and_motion": "O 52%, Cd 43%"}, {"frequency_cm-1": 154, "symmetry": "A′", "area_percent_of_strongest": null, "kinetic_energy_and_motion": "O 51%, Cd 41%; stretches Bi–O"}, {"frequency_cm-1": 169, "symmetry": "A″", "area_percent_of_strongest": null, "kinetic_energy_and_motion": "Cd 54%, O 29%"}, {"frequency_cm-1": 172, "symmetry": "A′", "area_percent_of_strongest": null, "kinetic_energy_and_motion": "Cd 55%, O 40%"}, {"frequency_cm-1": 174, "symmetry": "A′", "area_percent_of_strongest": null, "kinetic_energy_and_motion": "Cd 57%, O 26%"}, {"frequency_cm-1": 193, "symmetry": "A″", "area_percent_of_strongest": null, "kinetic_energy_and_motion": "O 73%; shifts BO₃ groups"}, {"frequency_cm-1": 203, "symmetry": "A′", "area_percent_of_strongest": null, "kinetic_energy_and_motion": "O 89%; turns BO₃ groups"}, {"frequency_cm-1": 215, "symmetry": "A′", "area_percent_of_strongest": null, "kinetic_energy_and_motion": "O 75%, Cd 15%; shifts BO₃ groups"}, {"frequency_cm-1": 222, "symmetry": "A′", "area_percent_of_strongest": null, "kinetic_energy_and_motion": "O 72%, Cd 19%; stretches Cd–O"}, {"frequency_cm-1": 232, "symmetry": "A″", "area_percent_of_strongest": null, "kinetic_energy_and_motion": "O 74%, Cd 18%; stretches Cd–O"}, {"frequency_cm-1": 235, "symmetry": "A″", "area_percent_of_strongest": null, "kinetic_energy_and_motion": "O 83%; stretches Cd–O"}, {"frequency_cm-1": 248, "symmetry": "A′", "area_percent_of_strongest": null, "kinetic_energy_and_motion": "O 75%; shifts BO₃ groups"}, {"frequency_cm-1": 250, "symmetry": "A″", "area_percent_of_strongest": null, "kinetic_energy_and_motion": "O 88%; turns BO₃ groups"}, {"frequency_cm-1": 260, "symmetry": "A′", "area_percent_of_strongest": null, "kinetic_energy_and_motion": "O 78%; stretches Cd–O"}, {"frequency_cm-1": 271, "symmetry": "A″", "area_percent_of_strongest": null, "kinetic_energy_and_motion": "O 91%; turns BO₃ groups"}, {"frequency_cm-1": 287, "symmetry": "A′", "area_percent_of_strongest": null, "kinetic_energy_and_motion": "O 80%; shifts BO₃ groups"}, {"frequency_cm-1": 302, "symmetry": "A″", "area_percent_of_strongest": null, "kinetic_energy_and_motion": "O 85%; stretches Cd–O"}, {"frequency_cm-1": 316, "symmetry": "A″", "area_percent_of_strongest": null, "kinetic_energy_and_motion": "O 85%; stretches Cd–O"}, {"frequency_cm-1": 335, "symmetry": "A′", "area_percent_of_strongest": null, "kinetic_energy_and_motion": "O 94%; turns BO₃ groups"}, {"frequency_cm-1": 345, "symmetry": "A′", "area_percent_of_strongest": null, "kinetic_energy_and_motion": "O 96%; stretches Bi–O"}, {"frequency_cm-1": 370, "symmetry": "A″", "area_percent_of_strongest": null, "kinetic_energy_and_motion": "O 95%; stretches Cd–O"}, {"frequency_cm-1": 434, "symmetry": "A′", "area_percent_of_strongest": null, "kinetic_energy_and_motion": "O 95%; stretches Bi–O and Cd–O"}, {"frequency_cm-1": 568, "symmetry": "A″", "area_percent_of_strongest": null, "kinetic_energy_and_motion": "O 88%; bends BO₃ groups"}, {"frequency_cm-1": 576, "symmetry": "A″", "area_percent_of_strongest": null, "kinetic_energy_and_motion": "O 89%; bends BO₃ groups"}, {"frequency_cm-1": 583, "symmetry": "A′", "area_percent_of_strongest": null, "kinetic_energy_and_motion": "O 91%; bends BO₃ groups"}, {"frequency_cm-1": 590, "symmetry": "A′", "area_percent_of_strongest": null, "kinetic_energy_and_motion": "O 90%; bends BO₃ groups"}, {"frequency_cm-1": 601, "symmetry": "A″", "area_percent_of_strongest": null, "kinetic_energy_and_motion": "O 93%; bends BO₃ groups"}, {"frequency_cm-1": 612, "symmetry": "A′", "area_percent_of_strongest": null, "kinetic_energy_and_motion": "O 92%; bends BO₃ groups"}, {"frequency_cm-1": 716, "symmetry": "A″", "area_percent_of_strongest": null, "kinetic_energy_and_motion": "B 79%, O 21%; bends BO₃ groups"}, {"frequency_cm-1": 716, "symmetry": "A′", "area_percent_of_strongest": null, "kinetic_energy_and_motion": "B 78%, O 22%; bends BO₃ groups"}, {"frequency_cm-1": 720, "symmetry": "A′", "area_percent_of_strongest": null, "kinetic_energy_and_motion": "B 78%, O 22%; bends BO₃ groups"}, {"frequency_cm-1": 920, "symmetry": "A″", "area_percent_of_strongest": null, "kinetic_energy_and_motion": "O 99%; stretches B–O symmetrically"}, {"frequency_cm-1": 923, "symmetry": "A′", "area_percent_of_strongest": null, "kinetic_energy_and_motion": "O 98%; stretches B–O symmetrically"}, {"frequency_cm-1": 939, "symmetry": "A′", "area_percent_of_strongest": null, "kinetic_energy_and_motion": "O 100%; stretches B–O symmetrically"}, {"frequency_cm-1": 1199, "symmetry": "A′", "area_percent_of_strongest": null, "kinetic_energy_and_motion": "B 74%, O 25%; stretches B–O antisymmetrically"}, {"frequency_cm-1": 1220, "symmetry": "A″", "area_percent_of_strongest": null, "kinetic_energy_and_motion": "B 74%, O 26%; stretches B–O antisymmetrically"}, {"frequency_cm-1": 1249, "symmetry": "A′", "area_percent_of_strongest": null, "kinetic_energy_and_motion": "B 74%, O 26%; stretches B–O antisymmetrically"}, {"frequency_cm-1": 1257, "symmetry": "A″", "area_percent_of_strongest": null, "kinetic_energy_and_motion": "B 75%, O 25%; stretches B–O antisymmetrically"}, {"frequency_cm-1": 1267, "symmetry": "A′", "area_percent_of_strongest": null, "kinetic_energy_and_motion": "B 72%, O 28%; stretches B–O antisymmetrically"}, {"frequency_cm-1": 1341, "symmetry": "A″", "area_percent_of_strongest": null, "kinetic_energy_and_motion": "B 70%, O 30%; stretches B–O antisymmetrically"}], "optical_modes_by_where_symmetry_allows_them": {"Raman and infrared": "27A′ + 24A″"}, "mean_electronic_permittivity": 4.0}, "ground_state": {"method": "r²SCAN", "program": "dft", "energy_above_hull_meV_per_atom": 3, "magnetic_order": "none"}, "notes_on_the_results": {"notes": ["By the unsettled areas, the line of largest area above 50 cm⁻¹, at 150 cm⁻¹ and of symmetry A″, has an efficiency of 20.5 × 10⁻⁹ per cm and steradian, and 8% of the area of all the transverse lines above 50 cm⁻¹. Together, they have 267 × 10⁻⁹ per cm and steradian.", "The line at 203 cm⁻¹ is 84% as strong as the strongest, so a small error could make them change places.", "No strongest line or area counts as a value, since the structure is unstable as calculated.", "In the vibration at 150 cm⁻¹, with the largest move of an atom taken as 0.1 Å, the first-order changes of length include −0.03 to +0.03 Å for Cd–O (2.25 to 2.40 Å long, and changing most at 2.32).", "For the three strongest lines by the unsettled areas, the sites with at least 15% of the kinetic energy are: O1 (37%), Cd2 (23%) and Cd1 (20%) in the A″ line at 150 cm⁻¹; O4 (39%) and O6 (28%) in the A′ line at 203 cm⁻¹; Cd2 (41%) and Cd1 (34%) in the A″ line at 89 cm⁻¹. An element's sites are numbered in the structure's order.", "An imaginary frequency means that in r²SCAN the crystal would distort along that vibration. Moving the atoms along the vibration at 46i cm⁻¹ would lower the space group to P1.", "The remaining notes are on the crystal's structure and ground state.", "Without spin–orbit coupling, a wide gap in r²SCAN of an oxide of Bi is typically within about 10% of the measured edge of absorption."]}, "run_times": {"this_property": ["r²SCAN DFPT Γ-point phonons, permittivity and Born charges with their ground state (18 atoms, 48 k-points, further k-points of its own for the field's response): 41 s on 16 vCPUs (AMD EPYC).", "r²SCAN DFPT Raman tensors and χ⁽²⁾ with their ground state (18 atoms, 20 k-points, 54-point k-mesh for the density and further k-points of its own for the field's response): 2.8 min on 16 vCPUs (Intel Xeon).", "Together these used 56 vCPU-minutes."]}}